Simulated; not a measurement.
{"formula": "CaAcPTe", "space_group": "R3m", "property": "band gap", "method": {"name": "HSE06, without phonons or spin–orbit coupling, but for the values that name the coupling", "program": "dft", "known_error": "In our tests on 150 semiconductors to which it gave 1 to 4 eV, HSE06 missed the measured gap by 0.3 eV on average, and was up to about 1 eV too narrow in ionic ones."}, "notes": ["The change that spin–orbit coupling makes to the gap is from HSE06 made self-consistent with it.", "In our tests on 16 gaps under 4 eV, HSE06 with the coupling was 0.2 eV narrower than measured on average, and it can be 1 eV narrower in an ionic crystal.", "Coordinates of k are in the reciprocal axes of the conventional cell."], "structure": {"cell": {"a": 4.466, "c": 21.977}, "sites": [["Ca", "3a", 0, 0, 0], ["Ac", "3a", 0, 0, 0.4792], ["P", "3a", 0, 0, 0.7401], ["Te", "3a", 0, 0, 0.2468]], "relaxed_in": "r²SCAN+rVV10", "starting_structure": "a calculated one from the Alexandria database"}, "values": {"band_gap_eV": 1.58, "gap_type": "indirect", "valence_top_at": "Γ", "conduction_bottom_at": "zone-boundary point k = (0, 0.5, 1)", "least_direct_gap_eV": 2.14, "least_direct_gap_at": "zone-boundary point k = (0, 0.5, 1)", "band_gap_with_spin_orbit_eV": 1.38, "least_direct_gap_with_spin_orbit_eV": 2.03}, "ground_state": {"method": "r²SCAN+rVV10", "program": "dft", "energy_above_hull_meV_per_atom": 49, "band_gap_eV": 1.27, "band_gap_with_spin_orbit_eV": 1.1, "magnetic_order": "none"}, "run_times": {"this_property": ["HSE06 single point with band energies (4 atoms, 108 k-points, bands at 2 k-points): 25 s on 16 vCPUs (Intel Xeon).", "HSE06 single point (4 atoms, 32 k-points): 7 s on 16 vCPUs (Intel Xeon).", "HSE06+SOC single point (4 atoms, 32 k-points): 45 s on 16 vCPUs (AMD EPYC).", "Together these used 21 vCPU-minutes."]}}